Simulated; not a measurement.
{"formula": "K2TiOS2", "space_group": "C2/c", "property": "electric field gradients and quadrupole couplings", "method": {"name": "r²SCAN", "program": "dft", "known_error": "In our tests on 74 crystals, 83 quadrupole couplings of various elements lay typically 10% from the measured ones, and within 25% four times in five, though small ones can be far off."}, "notes": ["The gradients are for atoms at rest. Vzz is the tensor's principal value of largest size. A coupling is the size of eQVzz/h, for the isotope's tabulated quadrupole moment Q (Stone, IAEA, INDC(NDS)-0833, 2021).", "The remaining notes are on the crystal's structure and ground state.", "The gap in r²SCAN is typically 20 to 30% too narrow, by our tests."], "caution": "The crystal's structure or ground state is in some doubt; see the notes after the results.", "values": {"sites": {"K": {"Vzz_1e21_V_per_m2": 1.88, "asymmetry": 0.62, "isotope": "39K", "quadrupole_coupling_size_MHz": 2.75, "highest_NQR_line_MHz": 1.46}, "Ti": {"Vzz_1e21_V_per_m2": 3.74, "asymmetry": 0.77, "Vzz_axis": "at 90° to its shortest bond (to O)", "isotope": "49Ti", "quadrupole_coupling_size_MHz": 22.4, "highest_NQR_line_MHz": 4.49}, "O": {"Vzz_1e21_V_per_m2": -1.24, "asymmetry": 0.78, "isotope": "17O", "quadrupole_coupling_size_MHz": 0.765, "highest_NQR_line_MHz": 0.21}, "S": {"Vzz_1e21_V_per_m2": -2.88, "asymmetry": 0.71, "isotope": "33S", "quadrupole_coupling_size_MHz": 4.84, "highest_NQR_line_MHz": 2.61}}}, "structure": {"cell": {"a": 12.686, "b": 6.407, "c": 6.894, "beta": 103.98}, "sites": [["K", "8f", 0.1505, 0.0566, 0.122], ["Ti", "4e", 0, 0.5891, 0.25], ["O", "4e", 0, 0.8546, 0.25], ["S", "8f", 0.1311, 0.4511, 0.5295]], "relaxed_in": "r²SCAN", "starting_structure": "a calculated one from the Open Quantum Materials Database"}, "ground_state": {"method": "r²SCAN", "program": "dft", "energy_above_hull_meV_per_atom": 48, "magnetic_order": "none"}, "notes_on_the_results": {"notes": ["The remaining notes are on the crystal's structure and ground state.", "The crystal's relaxation moved far from the starting structure."]}, "run_times": {"this_property": ["r²SCAN single point with electric field gradients (12 atoms, 144 k-points): 23 s on 4 vCPUs (Intel Xeon)."]}}